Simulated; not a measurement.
{"formula": "Ba4Au3Al", "space_group": "Pmm2", "property": "optical response and colour of a metal", "method": {"name": "r²SCAN", "program": "dft", "known_error": "In our tests on 21 metals, its reflectance near 633 nm missed the measured one by 4 percentage points in the median, but by 19 to 28 in copper, TiN and AuAl₂, and in an earlier test by 38 in VN."}, "notes": ["The spectrum is that of independent particles, without local fields or spin–orbit coupling. The free electrons' damping isn't calculated, but taken as 0.1 eV. The transitions between bands are smeared by 0.1 eV, and their lifetimes, which would smooth peaks and dips, are left out.", "A reflectance is a flat surface's at normal incidence, and the colour is that of its mirror reflection in daylight. They and ε are means over polarisations. The film is free-standing and has that mean ε, and the sunlight is AM1.5G. The sphere is far smaller than the wavelength, and a value for a range is a mean over photon energy.", "r²SCAN puts the filled d bands of Au too high, so any transitions from them begin too low, in a true metal by some tenths of an eV.", "The lowest plasmon is taken as the first energy at which ε₁ rises through zero with an ε₂ under 2, or under 5 if that zero is sharp. The strongest peak of energy loss can lie far higher."], "values": {"unscreened_plasma_energy_of_free_electrons_eV": 2.81, "least_unscreened_plasma_energy_over_polarisations_eV": 1.62, "polarisation_of_plasmon_and_onset": "along b", "lowest_plasmon_eV": 7.45, "interband_onset_eV": null, "reflectance_percent": {"450 nm": 34, "550 nm": 45, "633 nm": 55, "650 nm": 56}, "permittivity_at_633_nm": {"ε1": -5.2, "ε2": 8.9}, "interband_ε2": {"0.5 eV": 59, "0.75 eV": 33, "1 eV": 23, "1.25 eV": 16, "1.5 eV": 16, "2 eV": 8.2, "3 eV": 5.6, "5 eV": 5.7}, "plasmonic_quality_−ε1/ε2_at_633_nm": 0.58, "colour_CIELAB": {"L*": 74, "a*": 4, "b*": 15, "C*": 15}, "sunlight_absorbed_by_an_opaque_piece_percent": 45, "daylight_through_a_10_nm_film_percent": 52, "width_of_hyperbolic_range_eV": 0.0, "absorption_of_a_small_sphere_in_water_um2_per_um3": {"400 to 700 nm": 35, "700 to 1350 nm": 8.9}, "mean_interband_ε2_from_800_to_2500_nm": 26}, "structure": {"cell": {"a": 4.683, "b": 4.838, "c": 12.312}, "sites": [["Ba", "1a", 0, 0, 0], ["Ba", "1b", 0, 0.5, 0.2942], ["Ba", "1c", 0.5, 0, 0.5131], ["Ba", "1d", 0.5, 0.5, 0.7793], ["Au", "1a", 0, 0, 0.7185], ["Au", "1b", 0, 0.5, 0.5712], ["Au", "1c", 0.5, 0, 0.1931], ["Al", "1d", 0.5, 0.5, 0.0964]], "relaxed_in": "r²SCAN", "starting_structure": "a calculated one from the Alexandria database"}, "ground_state": {"method": "r²SCAN", "program": "dft", "energy_above_hull_meV_per_atom": 57, "magnetic_order": "none"}, "notes_on_the_results": {"notes": ["The free electrons' plasma energy is 2.81 eV (3.2 along a, 3.3 along b and 1.6 along c). The plasmon is given for light polarised along b, where the crystal conducts best. That polarisation's ε₁ first rises through zero at 2.20 eV, but with an ε₂ of 6.1 that is too damped to count as a plasmon. The lowest zero that is sharp, or has little loss, is the plasmon at 7.45 eV. By axis, the lowest plasmons are: 7.88 eV (a zero at 2.89 eV is too damped) along a, 7.45 eV (a zero at 2.20 eV is too damped) along b and 7.71 eV (a zero at 0.12 eV is too damped) along c.", "Up to 8 eV, the mean ε₂ of the transitions between bands has a local peak of 5.9 at 5.0 eV. For light polarised along b, the ε₂ of the transitions between bands is already over 1 at 0.3 eV, the lowest energy that is looked at, so no onset is given. A clear window, in which it stays under 1 just above the plasmon, is looked for only where the plasmon lies under 5 eV.", "At 633 nm, depending on the polarisation, it reflects 56% along a, 52% along b and 59% along c, a contrast of 7 points.", "Between 0.5 and 5 eV, a small sphere of it in water absorbs with its most prominent peak at 2.56 eV, where its cross-section for each volume is 42 μm² per μm³ and ε is −1.5 + 3.8i for the polarisation that absorbs most. By 5 eV that cross-section has risen further, to 69. The sphere's plasmon needs ε₁ near −3.5 and a small ε₂.", "From 2.64 eV to 4.25 eV, ε₁ is negative for one polarisation and positive for another, and that is the widest of several such stretches. But to count as hyperbolic it has to be larger in size than ε₂ in both, and no such range is 0.05 eV wide. Within that stretch it comes nearest at 2.76 eV, where ε is −0.62 + 3.1i along a, −2.5 + 7.9i along b and 1.8 + 4.7i along c."]}, "run_times": {"this_property": ["r²SCAN single point with independent-particle optics (8 atoms, 240 k-points, 120-point k-mesh for the optics, 147 bands, k·p interpolation between the k-points): 2.2 min on 4 vCPUs (AMD EPYC)."]}}